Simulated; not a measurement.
{"formula": "YFeGa5", "space_group": "P4/mmm", "property": "Bader charges", "method": {"name": "r²SCAN, with Bader's analysis of the density", "program": "our DFT code", "known_error": "In our tests on over 100 crystals, our DFT code's and VASP's mean charges of an element differed by 0.01 e in the median, and by about 0.3 e at most, in perchlorates, where our DFT code's match a calculation with all the electrons."}, "notes": ["Sites are numbered by element in the order of the structure's list, and are given only where an element's atoms differ by 0.05 e or more.", "A Bader charge is not an oxidation state: in a salt it's usually smaller, and in an alloy it also counts how the atoms share the space.", "Our own script averages the atoms' charges, and gives any maximum of the density on a bond between two like atoms of a non-metal or metalloid to those atoms.", "Electrons between the atoms, as in an electride, count as an atom's unless the density has a maximum there.", "The remaining notes are on the crystal's structure and ground state.", "r²SCAN puts the magnetic metals Cr, Fe and Co too low in energy beside many of their compounds, so one that has been made can seem unstable, most of all where that element is among its competing phases.", "r²SCAN can give a metal moments that are too large, or that the real one lacks, and can choose the wrong order."], "values": {"mean_charges_e": {"Y": 1.5, "Fe": -0.22, "Ga": -0.26}, "charges_of_unlike_sites_e": {"Ga1": -0.54, "Ga2": -0.18}, "mean_basin_volumes_Å3": {"Y": 14.9, "Fe": 13.6, "Ga": 18.7}}, "structure": {"cell": {"a": 4.226, "c": 6.84}, "sites": [["Y", "1a", 0, 0, 0], ["Fe", "1b", 0, 0, 0.5], ["Ga", "1c", 0.5, 0.5, 0], ["Ga", "4i", 0, 0.5, 0.3106]], "relaxed_in": "r²SCAN", "starting_structure": "a calculated one from the Alexandria database"}, "ground_state": {"method": "r²SCAN", "program": "our DFT code", "energy_above_hull_meV_per_atom": 8, "magnetic_order": "antiferromagnetic"}, "run_times": {"this_property": ["Our DFT code, r²SCAN single point with Bader charges (14 atoms, 392 k-points, spin-polarised): 30 s on 16 vCPUs (AMD EPYC)."]}}